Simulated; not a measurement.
{"formula": "Eu2GeSe4", "space_group": "P2_1", "property": "piezoelectric response", "method": {"name": "PBEsol+U (U = 8.8 eV on Eu), from the Berry phases and stresses of strained cells, the Born charges and the vibrations at Γ, at 0 K, in its magnetic order", "program": "dft", "known_error": "In our tests of r²SCAN on three crystals like wurtzite, d₃₃ was 2 to 20% from the measured one, and a soft crystal's coefficients, or those whose electrons' and atoms' parts largely cancel, can be much further off; none of those tests was on a magnet or was in PBEsol+U."}, "notes": ["The coefficients are the independent ones of one domain, in Voigt's notation, with x along a and y in the plane of a and b. e is for a held strain, and d for a free crystal. Both change sign in the inverted crystal.", "The remaining notes are on the crystal's structure and ground state.", "A real form can lie above another if it is made at high pressure or temperature. DFT can also misrank two forms, as r²SCAN puts rutile above anatase, and hcp Co above bcc.", "r²SCAN can make the volume of a compound of divalent Eu 5% too small.", "r²SCAN puts europium's filled 4f states too high, so the real gap may be much wider than r²SCAN's.", "r²SCAN+rVV10 can choose the wrong magnetic order, or give one to a crystal that really has none."], "structure": {"cell": {"a": 6.881, "b": 7.07, "c": 8.227, "beta": 107.81}, "sites": [["Eu", "2a", 0.2247, 0, 0.0562], ["Eu", "2a", 0.2501, 0.9863, 0.5626], ["Ge", "2a", 0.2338, 0.5304, 0.8065], ["Se", "2a", 0.0206, 0.2693, 0.2623], ["Se", "2a", 0.0231, 0.259, 0.7508], ["Se", "2a", 0.4217, 0.5848, 0.0953], ["Se", "2a", 0.4254, 0.5686, 0.6135]], "relaxed_in": "r²SCAN+rVV10", "starting_structure": "a measured one from the Crystallography Open Database"}, "values": {"largest_longitudinal_e_C_per_m2": 0.62, "largest_longitudinal_d_pC_per_N": 13.6, "largest_shear_d_pC_per_N": 13.1, "size_of_hydrostatic_d_pC_per_N": 9.4, "largest_longitudinal_g_mV_m_per_N": 105, "largest_thickness_coupling_k2_percent": 5.7, "largest_shear_thickness_coupling_k2_percent": 2.3, "largest_clamped_film_e31f_C_per_m2": 0.22, "largest_harvesting_figure_GPa": 0.36, "e_C_per_m2": {"e14": 0.01, "e16": -0.07, "e21": -0.1, "e22": -0.62, "e23": -0.06, "e25": 0.05, "e34": -0.07, "e36": -0.01}, "d_pC_per_N": {"d14": 0.2, "d16": -4.8, "d21": 2.8, "d22": -13.6, "d23": 1.5, "d25": 4.3, "d34": -3.6, "d36": -0.7}, "elastic_constants_GPa": {"C11": 59.2, "C12": 19.6, "C13": 23.1, "C22": 51.8, "C23": 17.7, "C33": 62.9, "C44": 18.4, "C55": 21.9, "C66": 15.6, "C15": -7.8, "C25": 1.8, "C35": 4.4, "C46": -0.4}}, "ground_state": {"method": "r²SCAN+rVV10", "program": "dft", "energy_above_hull_meV_per_atom": 23, "magnetic_order": "ferromagnetic"}, "notes_on_the_results": {"notes": ["In r²SCAN+rVV10 the gap is under 0.3 eV, so the crystal was relaxed again in PBEsol+U, with a U of 8.8 eV on Eu. These results are for that crystal, and the structure that is given is the one from which it began. The new cell is 0.2% larger, and its gap on the k-mesh is 1.49 eV. Part of any difference from a crystal whose values are in another functional is then the functional's.", "The longitudinal e is largest in size along b, at −0.62 C/m². Of that, +0.20 comes from the electrons with the atoms held, and −0.82 from the atoms' shifts.", "A plate's most nearly longitudinal thickness vibration has a coupling k² of up to 5.7%, with the plate's normal along b. Along it, the static permittivity with the cell held is 13.8, and the stiffness against stretching is 52 GPa. A shear thickness vibration's k² is up to 2.3%, with the normal along (x, y, z) = (0.19, 0.77, 0.61). Its motion is along (x, y, z) = (0.15, −0.69, 0.71), with an e of 0.24 C/m² in size and a stiffness at zero field of 20.0 GPa. The static permittivity along that normal is 13.5.", "In a film that its substrate holds in the plane, the transverse coefficient e₃₁,f, which is the charge on its faces for a stretch in the plane, is up to 0.22 C/m² in size, with the film's normal along b. With that normal, e₃₁,f is +0.22 C/m² for a stretch along (x, y, z) = (0.67, 0.00, 0.74), against +0.06 for one across that. Of the +0.22, −0.17 comes from the electrons with the atoms held, and +0.39 from the atoms' shifts. The harvesting figure e₃₁,f²/ε is up to 0.36 GPa, with the normal along b, where the film's relative permittivity is 14.6.", "In size, the largest longitudinal d is 13.6 pC/N, along b. The largest voltage coefficient g of a plate with electrodes on its faces, which is d over the free crystal's permittivity, both along its normal, is 105 mV m/N, along b. The largest shear coefficient of any cut is 13.1 pC/N in size, with the field along (x, y, z) = (0.50, 0.78, 0.37), and the shear in a plane that contains the field. The hydrostatic coefficient, which is the polarisation that an equal pressure on all sides gives, is 9.4 pC/N in size. For a field along the polar axis, in whichever sense gives the larger result, the least of the three principal strain coefficients is −4.4 pC/N.", "The remaining notes are on the crystal's structure and ground state.", "Another structure of this formula, one built by analogy with a form of Sr₂GeSe₄, in space group Ama2, lies 10 meV per atom below the crystal."]}, "run_times": {"this_property": ["PBEsol+U single point (14 atoms, 24 k-points, spin-polarised): 44 s on 4 vCPUs (Intel Xeon).", "PBEsol+U single point (14 atoms, 120 k-points, spin-polarised): 26 s on 16 vCPUs (Intel Xeon).", "PBEsol+U relaxation (14 atoms, 24 k-points, spin-polarised, 6 steps): 15 s on 16 vCPUs (AMD EPYC).", "PBEsol+U single point with band energies, 3 runs (14 atoms, 120 k-points, spin-polarised): from 69 s (bands at 22 k-points) to 1.8 min (bands at 84 k-points) on 16 vCPUs (Intel Xeon), summing to 4.2 min.", "PBEsol+U DFPT Γ-point phonons, permittivity and Born charges with their ground state (14 atoms, 60 k-points, further k-points of its own for the field's response, spin-polarised): 8.4 min on 16 vCPUs (Intel Xeon).", "PBEsol+U single point with Berry-phase polarisation, 9 runs (14 atoms, 100 k-points, spin-polarised): 31 to 98 s each on 16 vCPUs (Intel Xeon), summing to 9.3 min.", "Together these used 6.1 vCPU-hours."]}}